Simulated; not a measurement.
{"formula": "LaInBr4", "space_group": "R-3m", "property": "relaxed structure and formation energy", "method": {"name": "r²SCAN+rVV10", "program": "dft"}, "notes": ["The hull is built from a list of measured and predicted phases of these elements, in the same method. Most of those were relaxed by a learned potential and then loosely by DFT, which in a few left the potential's cell as it was.", "A label such as Br1 counts that element's sites, in the structure's order.", "The formation energy is relative to double hcp La, fcc In and solid Br₂.", "Our list of phases has no other structure of this formula, so none was compared.", "The gap of a halide in r²SCAN+rVV10 is typically 25 to 35% too narrow, by our tests."], "values": {"formation_energy_eV_per_atom": -1.704, "energy_above_hull_meV_per_atom": 78, "cohesive_energy_eV_per_atom": 3.84, "band_gap_eV": 2.72, "gap_is_direct": false, "least_direct_gap_eV": 2.74, "density_g_per_cm3": 4.64, "volume_Å3_per_atom": 34.21, "magnetic_order": "none", "dimensions_of_bonding": 3, "is_polar": false, "nearest_neighbours_Å": {"La–Br": 2.92, "In–Br": 3.33}, "neighbours": {"La": "8 Br (2 at 2.92 and 6 at 3.15 Å) [LaBr₈ cube]", "In": "8 Br (6 at 3.33 and 2 at 3.47 Å) [InBr₈ cube]", "Br1": "1 La at 2.92 Å and 3 In at 3.33 Å", "Br2": "3 La at 3.15 Å and 1 In at 3.47 Å"}, "lowest_mixture_of_other_formulas": [{"formula": "LaIn2Br5", "space_group": "Pnma", "share_of_atoms": 0.667, "formation_energy_eV_per_atom": -1.522, "structure_is_from": "Alexandria"}, {"formula": "LaBr3", "space_group": "P6_3/m", "share_of_atoms": 0.333, "formation_energy_eV_per_atom": -2.301, "structure_is_from": "the Materials Project"}], "energy_above_that_mixture_meV_per_atom": 78}, "structure": {"cell": {"a": 5.285, "c": 25.46}, "sites": [["La", "3a", 0, 0, 0], ["In", "3b", 0, 0, 0.5], ["Br", "6c", 0, 0, 0.1147], ["Br", "6c", 0, 0, 0.3638]], "relaxed_in": "r²SCAN+rVV10", "before_relaxation": {"source": "a calculated one from the Alexandria database", "space_group": "C2/m", "cell": {"a": 13.457, "b": 4.576, "c": 8.457, "beta": 102.95}, "sites": [["La", "2a", 0, 0, 0], ["In", "2d", 0, 0.5, 0.5], ["Br", "4i", 0.1184, 0, 0.3308], ["Br", "4i", 0.3801, 0, 0.0955]]}}, "notes_on_the_results": {"notes": ["DFT reaches this structure both by itself and after a learned potential has taken the relaxation's first steps. No distortion of lower symmetry was looked for, except any that an order of spins or orbitals brings, so the crystal may be unstable against one.", "The crystal's relaxation began in space group C2/m with 6 atoms in the primitive cell, and ended within 0.03 Å of the higher symmetry of space group R-3m.", "Through its 8 Br, La shares edges with 6 La and 6 In. Through its 8 Br, In shares edges with 6 La and 6 In.", "The crystal's strongest bonds, judged by their lengths, formed layers before its relaxation, and now form a three-dimensional network. A bond that joins them, La–Br, has shortened from 5.00 to 3.15 Å.", "No moments survive from a start with parallel spins.", "The band gap is indirect, from a point near k = (0.37, 0.25, 0.5) to the zone-boundary point k = (0, 0.5, 1). The least direct gap lies at a point near k = (0.37, 0.21, 0.42). Here k is in the reciprocal axes of the conventional cell."], "on_the_method": {"known_error": "On compounds with a large volume per atom in our tests, it missed measured formation enthalpies by 0.06 eV per atom and volumes by 1.7% on average. Its competing phases and elements may have used any of our builds. Put on one zero, their energies agreed within 0.13 meV per atom in nine of ten, but about one magnetic run in fifty ended in another state."}}, "run_times": {"relaxation_and_ground_state": ["The learned potential PET-MAD, first guess at the structure, which DFT may not use (6 atoms): 12 s on 4 vCPUs (Intel Xeon).", "r²SCAN+rVV10 single point, 2 runs (6 atoms, spin-polarised): 7 s (36 k-points) and 10 s (64 k-points) on 4 vCPUs.", "r²SCAN+rVV10 relaxation, 3 runs (6 atoms): from 4 s (30 k-points, 2 steps) to 26 s (64 k-points, 7 steps) on 4 vCPUs, summing to 45 s.", "r²SCAN+rVV10 relaxation (6 atoms, 196 k-points, 2 steps): 4 s on 16 vCPUs (Intel Xeon).", "r²SCAN+rVV10 single point with band energies, 2 runs (6 atoms, 49 k-points): 4 s (bands at 21 k-points) and 14 s (bands at 37 k-points) on 4 vCPUs.", "Together these used 7.2 vCPU-minutes."]}}